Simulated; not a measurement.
{"formula": "KNiAu3(CN)6", "space_group": "P312", "property": "band gap and magnetic moments under pressure", "method": {"name": "r²SCAN, from cells of slightly less and more volume with the shape and atoms relaxed, at 0 K", "program": "dft", "known_error": "In our tests of r²SCAN on nine mostly stiff crystals without moments, the gap's dE/d ln V was on average 1.0 eV from the measured one and its dE/dP 7 meV per GPa, though a soft crystal's error per GPa can be many times that, and those tests say nothing of a magnet's slopes."}, "notes": ["The slopes leave out spin–orbit coupling, which can change them.", "The remaining notes are on the crystal's structure and ground state.", "With spin–orbit coupling a gap in r²SCAN is usually too narrow, so it needn't be nearer the real one than the gap without.", "r²SCAN can choose the wrong magnetic order, or give one to a crystal that really has none."], "caution": "The crystal's structure or ground state is in some doubt; see the notes after the results.", "values": {"gap_slope_with_pressure_meV_per_GPa": -342, "gap_slope_with_log_volume_eV": 6.24, "least_direct_gap_slope_with_log_volume_eV": 6.24, "log_moment_slope_with_log_volume": 0.03, "hydrostatic_bulk_modulus_GPa": 18.2}, "structure": {"cell": {"a": 6.815, "c": 7.671}, "sites": [["K", "1a", 0, 0, 0], ["Ni", "1c", "1/3", "2/3", 0], ["Au", "3k", 0.8289, 0.1711, 0.5], ["C", "6l", 0.3398, 0.0093, 0.2853], ["N", "6l", 0.0923, 0.4267, 0.1623]], "relaxed_in": "r²SCAN", "starting_structure": "a calculated one from the Materials Project"}, "ground_state": {"method": "r²SCAN", "program": "dft", "energy_above_hull_meV_per_atom": 228, "band_gap_eV": 2.25, "band_gap_with_spin_orbit_eV": 1.97, "magnetic_order": "ferromagnetic", "kind_of_order_is_decided_in_this_method": false}, "notes_on_the_results": {"notes": ["With 2% less and more volume (steps of 0.02 in ln V), and the shape and atoms relaxed, in the same magnetic order, the pressure changes by +0.38 and −0.35 GPa, which is a bulk modulus of 18.2 GPa. Each 1% of volume changes a by 0.69% and c by −0.37%.", "The r²SCAN gap changes by −127 meV when squeezed and by +123 meV when stretched, so dE/d ln V is 6.24 eV and dE/dP is −342.5 meV per GPa.", "The gap stays direct, so the least direct gap has nearly the same slope.", "The integral of the spin density's size, which is 0.13 μB per atom, changes by −0.07% when squeezed and by +0.05% when stretched, so d ln m/d ln V is 0.03. The net moment doesn't change.", "The remaining notes are on the crystal's structure and ground state.", "The magnetic order is undecided, since the lowest states are too close to rank with confidence.", "The gap depends on the order: in r²SCAN and on the same k-points, another state, with opposed spins and no net moment, has a gap that is 0.09 eV wider.", "Without a U, the gap in r²SCAN of a compound with moments on an open d shell can be several times too narrow."]}, "run_times": {"this_property": ["r²SCAN relaxation in a fixed cell, 5 runs (17 atoms, 150 k-points, spin-polarised): from 22 s (3 steps) to 62 s (4 steps) on 16 vCPUs, summing to 3.2 min.", "r²SCAN single point with band energies, 3 runs (17 atoms, 150 k-points, bands at 32 k-points, spin-polarised): 14 to 19 s each on 16 vCPUs (AMD EPYC), summing to 50 s.", "Together these used 65 vCPU-minutes."]}}